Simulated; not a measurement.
{"formula": "Sr2CaTi3O9", "space_group": "P4/mmm", "property": "relaxed structure and formation energy", "method": {"name": "r²SCAN", "program": "dft", "known_error": "On oxides and halides in our tests, it missed measured formation enthalpies by 0.07 eV per atom and volumes by 1% on average. Its competing phases and elements may have used any of our builds. Put on one zero, their energies agreed within 0.13 meV per atom in nine of ten, but about one magnetic run in fifty ended in another state."}, "notes": ["A learned potential took the relaxation's first steps, and DFT finished it. No distortion of lower symmetry was looked for, except any that an order of spins or orbitals brings, so the crystal may be unstable against one.", "The hull is built from a list of measured and predicted phases of these elements, in the same method. Most of those were relaxed by a learned potential and then loosely by DFT, which in a few left the potential's cell as it was.", "In our tests the cohesive energies of 22 transition metals missed by 0.4 eV per atom on average, and a compound carries its elements' errors in proportion.", "A label such as Ti1 counts that element's sites, in the structure's order.", "The formation energy is relative to fcc Sr (ferromagnetic in r²SCAN, unlike the real metal; the moments lower that metal by about 8 meV per Sr atom), fcc Ca, ω-Ti (lower in r²SCAN than its usual form) and O₂ molecules.", "The gap in r²SCAN is typically 20 to 30% too narrow, by our tests."], "structure": {"cell": {"a": 3.889, "c": 11.664}, "sites": [["Sr", "2g", 0, 0, 0.3318], ["Ca", "1a", 0, 0, 0], ["Ti", "1d", 0.5, 0.5, 0.5], ["Ti", "2h", 0.5, 0.5, 0.1638], ["O", "1c", 0.5, 0.5, 0], ["O", "2e", 0, 0.5, 0.5], ["O", "2h", 0.5, 0.5, 0.3321], ["O", "4i", 0, 0.5, 0.1622]], "relaxed_in": "r²SCAN", "before_relaxation": {"source": "a calculated one from the Materials Project", "space_group": "P4/mmm", "cell": {"a": 3.928, "c": 11.785}, "sites": [["Sr", "2g", 0, 0, 0.3332], ["Ca", "1a", 0, 0, 0], ["Ti", "1d", 0.5, 0.5, 0.5], ["Ti", "2h", 0.5, 0.5, 0.1657], ["O", "1c", 0.5, 0.5, 0], ["O", "2e", 0, 0.5, 0.5], ["O", "2h", 0.5, 0.5, 0.3332], ["O", "4i", 0, 0.5, 0.1656]]}}, "values": {"formation_energy_eV_per_atom": -3.429, "energy_above_hull_meV_per_atom": 23, "cohesive_energy_eV_per_atom": 6.45, "band_gap_eV": 2.28, "gap_is_direct": false, "least_direct_gap_eV": 2.68, "density_g_per_cm3": 4.73, "volume_Å3_per_atom": 11.76, "magnetic_order": "none", "dimensions_of_bonding": 3, "is_polar": false, "nearest_neighbours_Å": {"Ti–O": 1.91, "Ca–O": 2.71, "Sr–O": 2.75}, "neighbours": {"Sr": "12 O (4 at 2.75, 4 at 2.76 and 4 at 2.77 Å) [SrO₁₂ cuboctahedron]", "Ca": "12 O (8 at 2.71 and 4 at 2.75 Å) [CaO₁₂ cuboctahedron]", "Ti1 and Ti2": "6 O at 1.91 to 1.96 Å [TiO₆ octahedron]", "O1": "2 Ti at 1.91 Å (180° apart) and 4 Ca at 2.75 Å", "O2 and O3": "2 Ti at 1.94 to 1.96 Å (180° apart) and 4 Sr at 2.75 to 2.76 Å", "O4": "2 Ti at 1.94 Å (179° apart), 2 Ca at 2.71 Å and 2 Sr at 2.77 Å"}, "shortest_distances_of_other_pairs_Å": {"Ca–Ti": 3.35, "Sr–Ti": 3.38, "Ti–Ti": 3.82, "Sr–Ca": 3.87, "Sr–Sr": 3.89, "Ca–Ca": 3.89}, "lowest_mixture_of_other_formulas": [{"formula": "SrTiO3", "space_group": "I4/mcm", "share_of_atoms": 0.667, "formation_energy_eV_per_atom": -3.454, "structure_is_from": "the Materials Project"}, {"formula": "CaTiO3", "space_group": "Pnma", "share_of_atoms": 0.333, "formation_energy_eV_per_atom": -3.447, "structure_is_from": "the Materials Project"}], "energy_above_that_mixture_meV_per_atom": 23}, "notes_on_the_results": {"notes": ["Through its 12 O, Sr shares faces with 5 Sr, 1 Ca and 8 Ti, and corners with 8 Sr and 4 Ca. Through its 12 O, Ca shares faces with 2 Sr, 4 Ca and 8 Ti, and corners with 8 Sr and 4 Ca. Through its 6 O, Ti1 shares faces with 8 Sr, and corners with 6 Ti (Ti–O–Ti 180°). Through its 6 O, Ti2 shares faces with 4 Sr and 4 Ca, and corners with 6 Ti (Ti–O–Ti 179 to 180°).", "Another structure of this formula, one from the Materials Project in space group Pm, lies 11 meV per atom below the crystal. That structure has a formation energy of −3.440 eV per atom and 11.7 Å³ per atom, and is listed with 60 atoms in its primitive cell. On its own mesh of k-points, that structure's gap is 2.6 eV in r²SCAN.", "No moments survive from a start with parallel spins.", "The band gap is indirect, from A to Γ. The least direct gap lies at Γ."]}, "run_times": {"relaxation_and_ground_state": ["The learned potential PET-MAD, first guess at the structure, which DFT may not use (15 atoms): 11 s on 4 vCPUs (Intel Xeon).", "r²SCAN single point, 2 runs (15 atoms): 9 s (50 k-points, spin-polarised) and 19 s (200 k-points) on 4 vCPUs.", "r²SCAN relaxation (15 atoms, 50 k-points, 5 steps): 6 s on 4 vCPUs (AMD EPYC).", "r²SCAN single point with band energies, 3 runs (15 atoms, 50 k-points): from 10 s (bands at 14 k-points) to 14 s (bands at 44 k-points) on 4 vCPUs (AMD EPYC), summing to 34 s.", "Together these used 5.3 vCPU-minutes."]}}